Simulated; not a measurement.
{"formula": "La6GeAs2Se3", "space_group": "C2/m", "property": "plasma frequency and Fermi velocity", "method": {"name": "r²SCAN+rVV10", "program": "The DFT code and BoltzTraP2 26.3.1", "known_error": "In our tests on 28 metals, its plasma frequencies missed the measured ones by 13% in the median and were mostly too high, most of all in the magnets Fe and FeSn, at 1.7 and 2.6 times the measured."}, "notes": ["BoltzTraP2 interpolated the bands from 1171 irreducible k-points. The sums over the Fermi surface are at 300 K, without spin–orbit coupling. The plasma frequency is Drude's, unscreened. All electrons are taken to have one mean free path λ, which isn't calculated. Correlations that make electrons heavier are left out."], "structure": {"cell": {"a": 18.962, "b": 4.347, "c": 8.706, "beta": 103.35}, "sites": [["La", "4i", 0.1637, 0, 0.087], ["La", "4i", 0.1684, 0, 0.5783], ["La", "4i", 0.4984, 0, 0.7565], ["Ge", "2a", 0, 0, 0], ["As", "4i", 0.3325, 0, 0.6652], ["Se", "2c", 0, 0, 0.5], ["Se", "4i", 0.3326, 0, 0.1675]], "relaxed_in": "r²SCAN+rVV10", "starting_structure": "a calculated one from the Alexandria database"}, "values": {"plasma_frequency_eV": 3.53, "rms_fermi_velocity_1e5_m_per_s": 6.59, "resistivity_times_mean_free_path_1e-16_ohm_m2": 26.7, "lowest_plasma_frequency_eV": 3.45, "highest_plasma_frequency_eV": 3.58, "resistivity_times_mean_free_path_along_best_axis_1e-16_ohm_m2": 25.8, "resistivity_times_mean_free_path_along_worst_axis_1e-16_ohm_m2": 27.9}, "ground_state": {"method": "r²SCAN+rVV10", "program": "dft", "energy_above_hull_meV_per_atom": 6, "magnetic_order": "none"}, "notes_on_the_results": {"notes": ["The plasma frequency is 3.58 eV along b, 3.55 at 22° from the normal to the ab plane and 3.45 along [10−1], with a root mean square of 3.53. On their own k-mesh, these sums have 0.32 states per eV and atom at the Fermi level.", "The resistivity times λ is 25.8 × 10⁻¹⁶ Ω m² along b, 26.5 at 17° from the normal to the ab plane and 27.9 at 17° from a, with a harmonic mean of 26.7."]}, "run_times": {"this_property": ["r²SCAN+rVV10 single point with band energies, 7 runs (12 atoms, 135 k-points): from 18 s (bands at 69 k-points) to 77 s (bands at 1,171 k-points) on 16 vCPUs (AMD EPYC), summing to 4.4 min.", "BoltzTraP2, band interpolation and Boltzmann transport, 4 runs (12 atoms, 4 bands): from 3 s (69 irreducible k-points) to 8 s (1,171 irreducible k-points) on 4 vCPUs (AMD EPYC), summing to 19 s.", "Together these used 71 vCPU-minutes."]}}